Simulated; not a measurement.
{"step": "SiF4* → SiF3* + F*", "face": "W(110)", "about": "Part of a network of reactions for the thermal atomic layer deposition of W on itself. The slab was cut from the crystal at rev-vdW-DF2's lattice (a = 3.172 Å), and is 6.7 Å thick, with its lowest 50% of atoms held. In rev-vdW-DF2's tests of this slab with Cl, CO and an adatom, a finer k-mesh than the energies' moved an energy of adsorption by up to 0.04 eV (2.1%), a wider cell (where the site was the same) by 0.010 eV (0.5%), and more held layers by 0.02 eV (0.8%), where the percentages are of those energies' mean size.", "method": "Plane-wave PAW DFT in our DFT code. rev-vdW-DF2 made the structures and vibrations, from starts that learned potentials proposed, and r²SCAN+rVV10, optB88-vdW and RPBE are single points on those structures. optB88-vdW is close kin to rev-vdW-DF2, so their agreement shows little, and RPBE has no dispersion, so it binds large fragments too weakly. A star marks what is adsorbed. Each fragment is alone in its cell on a clean face, where a film that grows is crowded and rough. Energies are electronic, with no zero-point energy unless they say so. The slab is W64, with its lowest 32 atoms held, in a cell of 1.14 nm² by 25 Å, with a dipole correction. Its k-mesh is 3×3 for structures and 3×3 for energies, which are extrapolated from a Gaussian smearing of 0.2 eV. Each energy had a search for lower electronic states. rev-vdW-DF2's also tested for a magnet, and the other methods have spin only where it found one. Wavenumbers are with the slab held still, so by the reduced mass the stretch of a bond to one of its atoms is too low, by up to about half where that atom is much the lighter. Reactants and products are each at their lowest found, and apart, from runs that aren't among those timed here. For a metal complex that any cycle doses, a whole silane, H2, O2, O3 and N2O, that is only among the forms in which it lands from the gas. Free molecules and solids were relaxed in rev-vdW-DF2 too, in cells and meshes of their own, and each method has one cutoff for them and the slab. Atoms count as bonded within 1.22 times the sum of their covalent radii plus 0.1 Å, and hollows of different stacking aren't told apart.", "search": "The learned potential PET-MAD began 18 scans and 40 guesses with the bonds half made, and refined the lowest. Another learned potential climbed from 32 copies of the lowest tops. DFT tried 2 of the lowest paths, and a lower one may exist. Moves between sites and conformers are taken to be faster than the step. One calculator jumped between all these structures, which is the likely cause of any warning on its trajectory's energy.", "known_errors": ["Against 15 barriers of small molecules on Ru, Rh, Ir and NiAl, derived from measurements (three are those of functionals that match molecular beams, one of them RPBE), the mean absolute error was 0.41 eV (46% of the mean size) in rev-vdW-DF2, 0.50 (55%) in r²SCAN+rVV10, 0.35 (39%) in optB88-vdW and 0.16 (18%) in RPBE. On average rev-vdW-DF2 put the 7 from the gas 0.56 eV (77%) too low, the 5 splittings on the surface 0.29 eV (31%) too low and the 3 recombinations 0.28 eV (22%) too high. In rev-vdW-DF2, 29 differences between them of over 0.2 eV (0.87 on average) were 58% off, and 86% had the right sign. So rev-vdW-DF2 missed our pass mark (0.2 eV and 25%, with differences under 50% off and 85% right in sign). RPBE met it. Trends between faces are barely tested. No measured case had a halogen, a precursor or a large ligand, or was on Mo or a silicide.", "A random 162 steps were searched again on PET-MAD alone, about three times as hard and from another seed. In rev-vdW-DF2 its top was over 0.1 eV lower (about 14% of a typical barrier) in 24, and that much higher in 11. Only 10 of the lower ones were converged saddles that lead to the products, and those were at most 0.5 eV lower.", "As a test of the program alone, VASP made r²SCAN+rVV10 single points on the same structures for 1099 steps of smaller fragments without spin. Its barriers differed from our DFT code's by a mean 0.004 eV (0.6% of their mean size), and by at most 0.03."], "outcome": "The top is a saddle that was converged on DFT's forces, with a negative curvature along its mode. DFT relaxations from its two sides gave the structures before and after it. Those could stop at 0.05 eV/Å, so either may be a shelf and no true minimum. It's the highest point of a path of several stages, not all of which DFT followed. The reactants are still whole on both sides of this saddle, so it only changes how they're bound. A further search went on from there towards the products, and its top lies 0.19 eV lower in rev-vdW-DF2.", "top_above_the_reactants_eV": {"rev-vdW-DF2": 0.21, "r²SCAN+rVV10": 0.09, "optB88-vdW": 0.25, "RPBE": 0.57, "range": "0.48 eV, 171% of their mean size (0.16 eV without RPBE)"}, "top_above_the_free_molecule_eV": {"rev-vdW-DF2": -0.01, "r²SCAN+rVV10": -0.23, "optB88-vdW": -0.05, "RPBE": 0.68, "range": "0.91 eV, 375% of their mean size (0.22 eV without RPBE)", "signs": "differ, but only by RPBE's"}, "reaction_energy_eV": {"rev-vdW-DF2": -0.86, "r²SCAN+rVV10": -1.0, "optB88-vdW": -0.8, "RPBE": -0.38, "range": "0.62 eV, 82% of their mean size (0.20 eV without RPBE)", "signs": "agree"}, "rates": {"about": "By transition-state theory, at kT/h over the highest in free energy of the top and the two sides, with no tunnelling, diffusion or count of equivalent paths. Where two fragments meet, a constant is per site, and is to be multiplied by both coverages. The adsorbate's atoms vibrate harmonically on a rigid slab, with imaginary modes and those under 50 cm⁻¹ raised to that, which understates the entropy of what is loosely bound.", "°C": [200, 300, 400], "forward": {"rev-vdW-DF2_zero_point_change_to_the_top_eV": -0.03, "rev-vdW-DF2_prefactor_over_the_top_at_300_°C_per_s": "4.9e+11", "log10_rate_constant_per_s": {"rev-vdW-DF2": [9.8, 10.2, 10.4], "r²SCAN+rVV10": [11.0, 11.2, 11.3], "optB88-vdW": [9.4, 9.8, 10.1], "RPBE": [6.0, 7.0, 7.7], "range": [5.0, 4.2, 3.6], "range_without_RPBE": [1.6, 1.4, 1.2]}}, "backward": {"rev-vdW-DF2_zero_point_change_to_the_top_eV": 0.02, "rev-vdW-DF2_prefactor_over_the_top_at_300_°C_per_s": "8.3e+12", "log10_rate_constant_per_s": {"rev-vdW-DF2": [1.3, 3.3, 4.7], "r²SCAN+rVV10": [1.1, 3.1, 4.6], "optB88-vdW": [1.5, 3.5, 4.9], "RPBE": [2.6, 4.4, 5.6], "range": [1.5, 1.3, 1.0], "range_without_RPBE": [0.4, 0.4, 0.3]}}, "from_the_gas": {"about": "Of an ideal gas that is trapped at every collision, and then either leaves or takes this step, on 15 sites a nm².", "collisions_per_site_and_s_at_10_Pa": [7900.0, 7200.0, 6600.0], "log10_chance_per_collision": {"rev-vdW-DF2": [-3.1, -3.0, -2.9], "r²SCAN+rVV10": [-0.9, -1.1, -1.2], "optB88-vdW": [-2.7, -2.7, -2.6], "RPBE": [-10.6, -9.1, -8.1], "range": [9.7, 8.0, 6.9], "range_without_RPBE": [2.2, 1.9, 1.7]}}}, "in_rev-vdW-DF2": {"apart": {"SiF4*": "no bond to the slab", "F*": "F to 2 W", "SiF3*": "F to 1 W (×2); Si to 3 W"}, "along_the_path": {"before": {"eV_against_the_top_on_the_structures_mesh": -0.21, "parting_F1–Si2_Å": 1.58, "bonded": "no bond to the slab"}, "top": {"eV_against_the_top_on_the_structures_mesh": 0.0, "parting_F1–Si2_Å": 1.62, "bonded": "F to 1 W (×2)"}, "after": {"eV_against_the_top_on_the_structures_mesh": -0.05, "parting_F1–Si2_Å": 1.68, "bonded": "F to 1 W (×3); Si to 3 W"}}, "at_the_top": {"bonds_to_the_slab_Å": {"F1–W(s)": [2.53], "F3–W(s)": [2.53]}, "own_bonds_Å": {"F1–Si2": 1.62, "Si2–F3": 1.62, "Si2–F4": 1.59, "Si2–F5": 1.61}, "bader_charge_e": -0.35, "bader_charges_e": {"F1": -0.89, "Si2": 3.13, "F3": -0.89, "F4": -0.83, "F5": -0.89}, "work_function_eV": {"clean": 5.02, "with_it": 5.16}, "d_band_centre_of_the_bonded_atoms_when_clean_eV": 0.0, "largest_move_of_a_slab_atom_Å": 0.04, "wavenumbers_cm-1": "81i 50 52 82 96 107 175 182 288 371 377 632 846 861 876", "structure_Å": "F1 0.00 0.00 2.56; Si2 -1.44 -0.69 2.84; F3 -1.60 -2.27 2.56; F4 -1.40 -0.72 4.43; F5 -2.75 0.24 2.62; W(s) 0.08 0.19 0.04; W(s) -1.76 -2.41 0.04"}}, "notes": ["SiF4* is taken as it lands from the gas, with no full bond from its Si to the slab. A form with one may be much lower, and may be the one in which it lands on another face.", "In RPBE the reactant lies above the free molecule at this structure, so that method's rates here mean little."], "run_times": ["a search for a fragment's poses with the learned potential PET-MAD (69 atoms): 247 s on 16 vCPUs (Intel Xeon).", "a search for a step's saddles with the learned potential PET-MAD, 2 runs (69 atoms): 1,181 to 1,310 s each on 16 vCPUs (AMD EPYC, Intel Xeon).", "rev-vdW-DF2 search for a saddle and its ends in our DFT code, with the learned potential PET-MAD choosing the steps, 2 runs (69 atoms): 977 to 3,270 s each on 16 vCPUs (AMD EPYC, Intel Xeon).", "rev-vdW-DF2 relaxation of a slab in our DFT code (64 atoms): 78 s on 16 vCPUs (Intel Xeon).", "rev-vdW-DF2 single point on a slab in our DFT code, with a search for lower electronic states, 3 runs (64 to 69 atoms): 122 to 611 s each on 16 vCPUs (AMD EPYC, Intel Xeon).", "r²SCAN+rVV10 single point on a slab in our DFT code, with a search for lower electronic states, 2 runs (64 to 69 atoms): 151 to 166 s each on 16 vCPUs (AMD EPYC).", "optB88-vdW single point on a slab in our DFT code, with a search for lower electronic states, 2 runs (64 to 69 atoms): 45 to 68 s each on 16 vCPUs (AMD EPYC).", "RPBE single point on a slab in our DFT code, with a search for lower electronic states, 2 runs (64 to 69 atoms): 29 to 82 s each on 16 vCPUs (AMD EPYC).", "searches for saddles and their ends with a learned potential, and not DFT (69 atoms): 15 s on one shared H100.", "rev-vdW-DF2 force constants of an adsorbate by finite differences in our DFT code (69 atoms): 937 s on 16 vCPUs (AMD EPYC)."]}